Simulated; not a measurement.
{"formula": "CuSn", "space_group": "Cmcm", "property": "Mössbauer parameters", "of": {"nucleus": "119Sn"}, "method": {"name": "r²SCAN", "program": "dft", "known_error": "In our tests its isomer shifts missed 27 measured ones by 0.12 mm/s on average, and its splittings were typically a quarter off, and too large for tin(II)."}, "notes": ["The parameters are for atoms at rest. Velocities are for the γ ray of 23.87 keV. The splitting has the sign of eQVzz, for the excited level's tabulated quadrupole moment Q of −132 mb (Stone, IAEA, INDC(NDS)-0833, 2021).", "The isomer shift is against CaSnO₃ or SnO₂, from the density at the nucleus by a straight line that is fitted to the measured shifts of 27 sites. How well it ranks similar crystals hasn't been tested.", "Spin–orbit coupling is left out, which can move the gradients at and beside Sn. In our tests it moved some heavy elements' by next to nothing, and Bi's in Bi₂Se₃ by over half.", "The remaining notes are on the crystal's structure and ground state.", "r²SCAN puts grey tin, the reference for Sn, about 0.1 eV per atom too far below white tin, the metal (against the real difference in Mehl et al., arXiv:2010.07168). So a metal's formation energy can be about 0.1 eV too high for each Sn atom, as our fit to measured intermetallics also finds, with a wide scatter. That changes its energy above the hull only where elemental Sn is a competing phase."], "caution": "The crystal's structure or ground state is in some doubt; see the notes after the results.", "values": {"sites": {"Sn": {"isomer_shift_mm_per_s": 2.27, "quadrupole_splitting_mm_per_s": -0.42, "Vzz_1e21_V_per_m2": 4.58, "asymmetry": 0.79, "Vzz_axis": "along c"}}}, "structure": {"cell": {"a": 3.834, "b": 9.292, "c": 4.09}, "sites": [["Cu", "4c", 0, 0.0763, 0.25], ["Sn", "4c", 0, 0.3626, 0.25]], "relaxed_in": "r²SCAN", "starting_structure": "a calculated one from the Alexandria database"}, "ground_state": {"method": "r²SCAN", "program": "dft", "energy_above_hull_meV_per_atom": 97, "magnetic_order": "none"}, "notes_on_the_results": {"notes": ["By Löwdin's projections, Sn's valence shell holds 1.63 s and 2.78 p electrons, of which the p orbital along the axis of Vzz holds 0.89 electrons, and the two across it 0.94 each on average. These counts move charge from anions to cations, so they compare only between sites with like neighbours, and to about 0.03 electron. In our tests an imbalance of under 0.2 electron followed the gradient poorly. In a few test crystals an s electron was worth about +3.6 mm/s of shift, and a p electron −0.4.", "The remaining notes are on the crystal's structure and ground state.", "Another structure of this formula, one from the Materials Project in space group P6_3/mmc, lies 85 meV per atom below the crystal."]}, "run_times": {"this_property": ["r²SCAN single point with electric field gradients, 2 runs (4 atoms): 17 s (5,400 k-points) and 40 s (13,824 k-points) on 16 vCPUs (Intel Xeon).", "r²SCAN single point (4 atoms, 2,880 k-points): 57 s on 4 vCPUs (Intel Xeon).", "Together these used 19 vCPU-minutes."]}}